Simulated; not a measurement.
{"formula": "Sr2Al2Ge2P", "space_group": "C2/m", "property": "orbital make-up of the electronic states", "method": {"name": "r²SCAN, with Löwdin's projections of the states", "program": "our DFT code", "known_error": "In our tests on 61 crystals, our DFT code and VASP agreed within 0.05 eV on a centre and 1 point on a share nine times in ten, but another choice of orbitals often changes a share by 10 to 60% of itself, and typically moves a centre by 0.1 eV, or by 0.3 for an early metal's d and 0.7 for a metal's p."}, "notes": ["Our DFT code projects the states on free atoms' orbitals, made orthogonal by Löwdin's method, and our own script averages over energy, so counts and shares are approximate.", "A shell's centre is the mean energy of the middle 80% of its filled states, over all its element's atoms, and its marks are the means around their 10% and 90% points. Its count includes its share of the bonds, so a formally empty shell has one too.", "Energies are from the Fermi level, and states are counted down to −17 eV. A shell may have gaps between its marks, so its centre is a mean and needn't be a level. Weight in a distant band can pull a mark far out, and the centre too.", "Densities of states are of both spins, and are converged to about 5%, except beside narrow peaks and in dips. Those at the Fermi level are averaged over about 0.1 eV, so beside a steep edge they take in its tail.", "The rest of the states lies in shells that aren't named, such as most elements' outer s, or in no orbital, as between the atoms. Most metals' empty p shells aren't projected on, so their neighbours' counts and shares take in part of that weight.", "The empty d shell of Sr is projected on for the shares, and not for the counts.", "The d shell of Sr is wide enough to take in part of the neighbours' states, so its weight at the Fermi level can be too high."], "values": {"filled_shells": {"Al 3p": {"electrons_per_atom": 2.0, "centre_eV": null, "lower_mark_eV": null, "upper_mark_eV": -1.4}, "Ge 4s": {"electrons_per_atom": 1.5, "centre_eV": -7.97, "lower_mark_eV": -9.8, "upper_mark_eV": -3.3}, "Ge 4p": {"electrons_per_atom": 3.4, "centre_eV": -2.1, "lower_mark_eV": -4.9, "upper_mark_eV": -0.4}, "P 3p": {"electrons_per_atom": 4.5, "centre_eV": -2.51, "lower_mark_eV": -5.2, "upper_mark_eV": -0.9}}, "states_at_the_fermi_level_per_eV_per_atom": 0.36, "mean_states_per_eV_per_atom_in_ranges_from_the_fermi_level": {"−1.5 to 0 eV": 0.49, "−0.3 to 0 eV": 0.4, "0 to 0.3 eV": 0.33, "0 to 1.5 eV": 0.17}, "shares_at_the_fermi_level_percent": {"Ge 4p": 50, "Sr 4d": 16, "P 3p": 14, "Al 3p": 9, "Ge 4s": 3, "the rest": 7}, "states_at_the_fermi_level_per_eV_per_atom_of_its_element": {"Sr 4d": 0.21, "Al 3p": 0.12, "Ge 4s": 0.04, "Ge 4p": 0.63, "P 3p": 0.36}}, "structure": {"cell": {"a": 13.093, "b": 4.224, "c": 7.783, "beta": 127.83}, "sites": [["Sr", "4i", 0.4362, 0, 0.1919], ["Al", "4i", 0.2077, 0, 0.3387], ["Ge", "4i", 0.1725, 0, 0.6377], ["P", "2a", 0, 0, 0]], "relaxed_in": "r²SCAN", "starting_structure": "a calculated one from the Alexandria database"}, "ground_state": {"method": "r²SCAN", "program": "our DFT code", "energy_above_hull_meV_per_atom": 104, "magnetic_order": "none"}, "notes_on_the_results": {"notes": ["Part of Al 3p lies far down, among the s bands, which pull its lower mark down to −9.6 eV, and can pull its centre too, which comes out at −4.72 eV, so neither is given as a value.", "Within 1.5 eV of the Fermi level the density of states, per eV and atom and averaged over about 0.1 eV, is highest (0.72) at −1.35 eV. Within 1.5 eV of the Fermi level it is lowest (0.058) at +0.80 eV."]}, "run_times": {"this_property": ["Our DFT code, r²SCAN single point with density of states, 2 runs (7 atoms, 10×10×10 k-mesh, 18×18×18 k-mesh for the density of states): 98 s to 1.7 min each on 16 vCPUs (Intel Xeon).", "Of these, the runs added for the analysis of the shells (methods run: r²SCAN) used 27 vCPU-minutes.", "Of these, the runs added for the analysis of the Fermi level (methods run: r²SCAN) used 26 vCPU-minutes.", "A calculation may also rest on runs that weren't added for it."]}}